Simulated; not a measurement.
{"what": "The passage of one Pt atom through monolayer 1H-MoS₂ with two neighbouring S vacancies in the upper face.", "series": ["Metals through monolayer 1H-MoS₂ with two neighbouring S vacancies in the upper face (the metal changes)", "Pt through openings in monolayer 1H-MoS₂ (the opening changes)"], "method": "Plane-wave PAW DFT in our DFT code, with a smooth cutoff about 570 eV, Gaussian smearing of 0.01 eV, a dipole correction and a search for lower electronic states at each minimum and top. Structures, and every value that names no other method, are from r²SCAN+rVV10 on Γ alone, at its own lattice constant. The values of HSE06+rVV10, rev-vdW-DF2, RPBE are single points at those structures, and not their own minima or saddles. HSE06's rVV10 has our DFT code's own fitted damping. RPBE has no dispersion. Each value under energies includes the change that r²SCAN+rVV10 gave on a Γ-centred 3×3 k-mesh. The periodic cell is neutral, with one guest, and the sheet free-standing, with no substrate, metal film or field. Energies are static, with no zero-point or thermal terms, and with collinear spin and no spin–orbit coupling.", "search": "The learned potential PET-MAD-S 1.6 proposed the structures: it dropped the atom on up to ten spots of each face (or of one, where they're alike) and put it at 16 random places in the sheet, all within 2.3 Å of the defect's middle, and relaxed 14 ways through, of which 2 had their minima relaxed in DFT. The minima and tops given here were then relaxed in r²SCAN+rVV10, with every atom free and the cell fixed, the tops by a climbing elastic band. The atom was also dropped into the widest channel in r²SCAN+rVV10 itself. The path is the lowest over all those hops, which may be joined through copies by symmetry. Hops that looked far lower than the highest weren't climbed. No path was tried on which the atom stays behind in place of one of the sheet's, so a lower route may exist.", "lab_check": "The barriers are unchecked, as we found no measured one for a metal's passage through a known opening. Against related measurements, mostly on supported sheets or bulk crystals, r²SCAN+rVV10 missed two of our marks. Taking a top under the free atom's energy plus 0.3 eV as passable, it gave 4 of 5 reported outcomes (3 of them inferred with DFT's help), but not the only one that was blocked, Au at bilayer silica. For K on graphene it gave a binding 46% (0.46 eV) stronger, and a height just over 7% lower, than those on graphite, against marks of 25% and 7%. It met our marks on 6 bond lengths in graphene's holes (1.2% off on average; 4 are EXAFS fits of N-doped carbon powders) and on adatoms' sites and magnetism (5 of 6 right, but not Co's site).", "known_errors": "The search can miss a lower path or minimum. A second one, with other random starts and twice the effort, moved 5 of 58 random cases' barriers by over 0.1 eV: one down by 0.4 eV (53%), and four up by 8 to 14%. Another learned potential led DFT to a barrier over 0.1 eV lower in 2 of 27 (by 4 to 5%), and to such a deeper minimum in 1 of 28 (by 7% of its binding). Cells about twice as large moved 10 barriers by 0.05 eV on average (1.5% of their mean, but 45% of the smallest), and their binding energies by up to 7%, though the cases that depend most on the k-mesh weren't among them. In 4 cases VASP, on the same structures, differed by up to 0.02 eV in the barrier (at most 8%) and up to 0.13 eV in the binding energy (29% of that one).", "definitions": "A minimum counts if the guest has pulled none of the sheet's atoms from its place and lies within 3.1 Å of the defect's axis, or else only where no other was found. A landing is the lowest such one that an atom dropped from that side relaxed into, which can lie within the sheet, or at which the proposed paths stopped at over 2.1 Å from the middle on that side, if the way from there has the same top. A barrier is the path's top over that landing, so it leaves out the energy to get away again afterwards. The binding energy is the free atom's and the empty sheet's, less that of the deepest minimum that counts, which needn't lie on the path. A height is over the sheet's middle plane, as that lies about the atom. The solid metal is fcc Pt.", "empty_sheet": {"cell": "Mo27S52", "unstrained_lattice_constant_A": 3.172, "faces_are_alike": false, "widest_straight_channel_radius_to_the_nuclei_A": 1.65, "cell_moment_muB": {"r²SCAN+rVV10": 0.0, "HSE06+rVV10": 0.0, "rev-vdW-DF2": 0.0, "RPBE": 0.0}, "highest_filled_and_lowest_empty_level_from_the_upper_vacuum_eV": {"r²SCAN+rVV10": [-6.02, -4.98], "HSE06+rVV10": [-6.29, -4.82]}, "about": "This is the lowest form that was found from starts near the plain cut. One whose atoms have hopped to other sites could be lower.", "largest_move_as_the_opening_relaxed_A": 0.29}, "free_atom_moment_muB": {"r²SCAN+rVV10": 2.0, "HSE06+rVV10": 2.0, "rev-vdW-DF2": 2.0, "RPBE": 2.0}, "energies": {"barrier_from_above_eV": {"r²SCAN+rVV10": 4.22, "HSE06+rVV10": 4.03, "rev-vdW-DF2": 4.26, "RPBE": 4.47}, "barrier_from_below_eV": {"r²SCAN+rVV10": 1.47, "HSE06+rVV10": 1.21, "rev-vdW-DF2": 1.57, "RPBE": 2.01}, "binding_energy_eV": {"r²SCAN+rVV10": 5.77, "HSE06+rVV10": 5.62, "rev-vdW-DF2": 5.68, "RPBE": 4.54}, "top_over_the_free_atom_eV": {"r²SCAN+rVV10": -1.55, "HSE06+rVV10": -1.58, "rev-vdW-DF2": -1.42, "RPBE": -0.06}, "deepest_minimum_over_the_solid_metal_eV": {"r²SCAN+rVV10": 0.34}, "top_over_the_solid_metal_eV": {"r²SCAN+rVV10": 4.56}, "deepest_minimum_over_an_adatom_on_the_perfect_sheet_eV": {"r²SCAN+rVV10": -2.66, "HSE06+rVV10": -2.73, "rev-vdW-DF2": -2.59, "RPBE": -2.4}, "top_over_an_adatom_on_the_perfect_sheet_eV": {"r²SCAN+rVV10": 1.56, "HSE06+rVV10": 1.3, "rev-vdW-DF2": 1.66, "RPBE": 2.07}}, "agreement": {"barrier_from_above": "The 4 functionals span 0.44 eV (10% of r²SCAN+rVV10's value), and agree on the sign.", "binding_energy": "The 4 functionals span 1.23 eV (21% of r²SCAN+rVV10's value), and agree on the sign.", "top_over_the_free_atom": "The 4 functionals span 1.52 eV (98% of r²SCAN+rVV10's value), and agree on the sign."}, "rates": {"about": "log₁₀ of the passages a second of an atom at the upper landing, by Arrhenius's law with an assumed, and not calculated, attempt frequency of 10¹³ per second. It leaves out getting away on the far side, and the atom's leaving by easier ways.", "at_100_C": {"r²SCAN+rVV10": -44.0, "HSE06+rVV10": -41.4, "rev-vdW-DF2": -44.5, "RPBE": -47.4, "spread_in_decades": 5.9}, "at_400_C": {"r²SCAN+rVV10": -18.6, "HSE06+rVV10": -17.2, "rev-vdW-DF2": -18.9, "RPBE": -20.5, "spread_in_decades": 3.3}}, "landing_from_above": {"height_A": 1.81, "nearest_neighbours_A": {"Mo": [2.57, 2.6, 2.65]}, "guest_hirshfeld_moment_muB": 0.0, "guest_bader_charge_e": -0.42, "largest_move_of_a_sheet_atom_A": 0.11, "cell_moment_muB": {"r²SCAN+rVV10": 0.0, "HSE06+rVV10": 0.0, "rev-vdW-DF2": 0.0, "RPBE": 0.0}, "highest_filled_and_lowest_empty_level_from_the_upper_vacuum_eV": {"r²SCAN+rVV10": [-5.84, -4.78], "HSE06+rVV10": [-6.15, -4.62]}}, "landing_from_below": {"height_A": -2.71, "nearest_neighbours_A": {"S": [2.24, 2.32, 2.32], "Mo": [2.65]}, "guest_hirshfeld_moment_muB": 0.0, "guest_bader_charge_e": 0.1, "largest_move_of_a_sheet_atom_A": 0.28, "cell_moment_muB": {"r²SCAN+rVV10": 0.0, "HSE06+rVV10": 0.0, "rev-vdW-DF2": 0.0, "RPBE": 0.0}, "highest_filled_and_lowest_empty_level_from_the_upper_vacuum_eV": {"r²SCAN+rVV10": [-6.0, -4.93], "HSE06+rVV10": [-6.29, -4.8]}}, "top_of_the_path": {"height_A": 0.13, "nearest_neighbours_A": {"S": [2.25, 2.42, 2.46], "Mo": [2.44, 2.49, 2.72, 2.89]}, "guest_hirshfeld_moment_muB": 0.01, "guest_bader_charge_e": -0.36, "sheet_bonds_opened": ["Mo–S from 2.35 to 3.97 Å"], "sheet_bonds_made": ["Mo–S from 3.99 to 2.54 Å"], "largest_move_of_a_sheet_atom_A": 1.51, "cell_moment_muB": {"r²SCAN+rVV10": 0.0, "HSE06+rVV10": 0.0, "rev-vdW-DF2": 0.0, "RPBE": 0.0}, "highest_filled_and_lowest_empty_level_from_the_upper_vacuum_eV": {"r²SCAN+rVV10": [-5.53, -4.9], "HSE06+rVV10": [-5.86, -4.84]}, "energy_of_bending_the_sheet_alone_eV": 4.85}, "path": {"about": "From above to below, in r²SCAN+rVV10, without the finer mesh. Energies count from the landing from above, and the images' include the smearing's entropy.", "steps": [{"minimum_eV": 0.0, "height_A": 1.81, "nearest_neighbours_A": {"Mo": [2.57, 2.6, 2.65]}}, {"hop": "climbed", "top_eV": 4.19, "images_height_A": [1.81, 1.47, 1.0, 0.74, 0.13, -0.22, -0.56, -0.98, -1.53], "images_eV": [0.0, 1.61, 2.88, 3.52, 4.19, 3.53, 4.13, 3.74, 3.88], "images_cell_moment_muB": [0.0, 0.0, 0.0, 0.0, 0.0, 0.0, 0.0, 0.0, 0.0], "its_dips_relaxed": [{"minimum_eV": 3.52, "height_A": -0.19, "nearest_neighbours_A": {"S": [2.25, 2.35, 2.39], "Mo": [2.48, 2.54, 2.71, 3.0]}}, {"minimum_eV": 3.74, "height_A": -0.98, "nearest_neighbours_A": {"S": [2.29, 2.3, 2.41], "Mo": [2.39, 2.67, 2.88, 2.97]}}]}, {"minimum_eV": 3.88, "height_A": -1.53, "nearest_neighbours_A": {"S": [2.21, 2.22], "Mo": [2.5, 2.82, 2.85]}}, {"hop": "climbed", "top_eV": 4.1, "images_height_A": [-1.53, -1.6, -1.66, -2.3, -2.9, -3.13, -2.76, -3.36, -3.59], "images_eV": [3.88, 3.95, 4.1, 3.43, 3.0, 3.32, 2.83, 3.33, 3.04], "images_cell_moment_muB": [0.0, 0.0, 0.0, 0.0, 0.0, 0.0, 0.0, 0.0, 0.0], "its_dips_relaxed": [{"minimum_eV": 2.49, "height_A": -2.72, "nearest_neighbours_A": {"S": [2.26, 2.29, 2.3], "Mo": [2.74]}}, {"minimum_eV": 2.75, "height_A": -2.71, "nearest_neighbours_A": {"S": [2.24, 2.32, 2.32], "Mo": [2.65]}}]}, {"minimum_eV": 3.04, "height_A": -3.59, "nearest_neighbours_A": {"S": [2.05]}}, {"hop": "climbed", "top_eV": 3.33, "images_height_A": [-3.59, -3.54, -3.36, -2.99, -2.71], "images_eV": [3.04, 3.15, 3.33, 3.13, 2.75], "images_cell_moment_muB": [0, 0, 0, 0, 0]}, {"minimum_eV": 2.75, "height_A": -2.71, "nearest_neighbours_A": {"S": [2.24, 2.32, 2.32], "Mo": [2.65]}}], "crosses_this_far_from_the_axis_A": 1.5, "higher_paths_tops_eV": [4.6]}, "structures": {"about": "Cartesian positions in Å, from r²SCAN+rVV10, of the guest and of 24 of the sheet's atoms about its way.", "cell": [[14.276, 8.242, 0.0], [-14.276, 8.242, 0.0], [0.0, 0.0, 17.0]], "empty": ["Mo 2.29 -0.49 -0.14", "S 3.82 -1.36 1.50", "S 3.97 -1.36 -1.61", "S -3.85 1.38 1.53", "S -3.96 1.39 -1.58", "Mo -0.72 -0.41 -0.17", "S 0.77 -1.40 -1.71", "Mo -2.32 2.27 -0.09", "S -0.82 1.36 -1.71", "S -2.33 4.05 1.52", "S -2.41 4.12 -1.60", "Mo 0.72 2.22 -0.14", "S 2.13 1.23 1.49", "S 2.38 1.37 -1.64", "Mo -0.80 5.00 -0.04", "S 0.73 3.99 1.50", "S 0.81 4.11 -1.61", "Mo -2.32 -3.16 -0.01", "S -0.73 -4.03 1.53", "S -0.78 -4.13 -1.58", "Mo 0.80 -3.15 -0.09", "Mo -3.89 -0.43 -0.01", "S -2.17 -1.25 1.49", "S -2.34 -1.35 -1.62"], "landing_from_above": ["Pt -0.73 1.23 1.75", "Mo 2.30 -0.50 -0.10", "S 3.84 -1.38 1.51", "S 3.96 -1.35 -1.59", "S -3.91 1.37 1.56", "S -3.98 1.39 -1.57", "Mo -0.72 -0.51 -0.14", "S 0.80 -1.39 -1.71", "Mo -2.39 2.28 -0.03", "S -0.81 1.36 -1.60", "S -2.35 4.08 1.55", "S -2.39 4.12 -1.57", "Mo 0.80 2.27 -0.08", "S 2.24 1.27 1.51", "S 2.40 1.36 -1.62", "Mo -0.79 5.02 -0.01", "S 0.77 4.05 1.52", "S 0.80 4.13 -1.59", "Mo -2.34 -3.18 -0.02", "S -0.73 -4.03 1.51", "S -0.78 -4.13 -1.60", "Mo 0.80 -3.15 -0.10", "Mo -3.92 -0.44 0.00", "S -2.22 -1.32 1.51", "S -2.36 -1.37 -1.62"], "landing_from_below": ["Pt -0.90 -0.52 -2.94", "Mo 2.30 -0.48 -0.14", "S 3.82 -1.36 1.50", "S 3.99 -1.35 -1.60", "S -3.84 1.37 1.51", "S -3.98 1.40 -1.60", "Mo -0.71 -0.41 -0.29", "S 0.90 -1.45 -1.79", "Mo -2.33 2.27 -0.12", "S -0.80 1.50 -1.79", "S -2.33 4.03 1.51", "S -2.41 4.14 -1.60", "Mo 0.74 2.23 -0.14", "S 2.14 1.24 1.49", "S 2.41 1.39 -1.63", "Mo -0.79 5.00 -0.03", "S 0.73 3.99 1.50", "S 0.83 4.13 -1.60", "Mo -2.33 -3.18 -0.05", "S -0.73 -4.01 1.51", "S -0.78 -4.15 -1.60", "Mo 0.80 -3.15 -0.12", "Mo -3.92 -0.42 -0.05", "S -2.14 -1.23 1.37", "S -2.55 -1.47 -1.77"], "top_of_the_path": ["Pt -1.44 0.44 0.22", "Mo 2.36 -0.58 -0.14", "S 3.87 -1.46 1.46", "S 4.01 -1.37 -1.66", "S -3.98 1.54 1.50", "S -4.07 1.42 -1.61", "Mo -0.16 -1.60 0.58", "S 0.81 -1.55 -1.58", "Mo -2.55 2.64 -0.16", "S -0.92 1.63 -1.62", "S -2.42 4.25 1.53", "S -2.47 4.39 -1.70", "Mo 0.73 2.32 -0.12", "S 2.16 1.22 1.48", "S 2.33 1.34 -1.60", "Mo -0.84 5.08 -0.04", "S 0.69 4.04 1.51", "S 0.79 4.17 -1.60", "Mo -2.39 -3.22 0.10", "S -0.58 -3.90 1.56", "S -0.87 -4.20 -1.62", "Mo 1.03 -3.51 -0.31", "Mo -4.03 -0.39 0.08", "S -2.36 -1.20 1.81", "S -2.19 -1.33 -1.25"]}, "run_times": ["relaxation with r²SCAN+rVV10 in our DFT code (3 atoms): 6 s on 8 vCPUs (AMD EPYC).", "starting structures, relaxed by the learned potential PET-MAD-S 1.6 (79 atoms): 52 s on 4 vCPUs (AMD EPYC).", "r²SCAN+rVV10 relaxations in our DFT code, with searches for lower electronic states, 35 runs (79 to 80 atoms): 93 to 1,077 s each on 16 vCPUs (AMD EPYC, Intel Xeon).", "a search for resting places and paths, by the learned potential PET-MAD-S 1.6 (80 atoms): 2,057 s on 8 vCPUs (AMD EPYC).", "r²SCAN+rVV10 climbing elastic band in our DFT code, with a search for lower electronic states at its top, 8 runs (80 atoms): 626 to 5,616 s each on 16 vCPUs (AMD EPYC, Intel Xeon).", "single points in our DFT code, with searches for lower electronic states, by r²SCAN+rVV10, rev-vdW-DF2, RPBE, 5 runs (1 to 80 atoms): 229 to 1,377 s each on 16 vCPUs (AMD EPYC).", "HSE06+rVV10 single point in our DFT code, started from r²SCAN+rVV10's, with searches for lower electronic states, 5 runs (1 to 80 atoms): 45 to 56 s each on one H200.", "single points in our DFT code, with searches for lower electronic states, by r²SCAN+rVV10 (79 atoms): 515 s on 16 vCPUs (AMD EPYC).", "r²SCAN+rVV10 relaxation of the solid metal in our DFT code (1 atoms): 10 s on 8 vCPUs (AMD EPYC)."]}